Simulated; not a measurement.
{"series": "A free film of wurtzite (P6₃mc) AlN with (0001) faces, 2 layers of cations thick, in a 2×2 cell, at its crystal's own lattice", "what_changes": "what cancels the polarisation's bound charge", "about": "These values are gathered from the members' own records, and the series may have further members that aren't given here. A pair of members is compared in the methods that have both. The methods disagree on it if two put it in opposite orders, each by more than any stated margin, and it's otherwise too close to tell if one is within that margin. Signs are counted likewise. A percentage is null where the mean size is within the margin. Agreement between methods doesn't show that they're right.", "quantities": [{"quantity": "the film's gap, in eV", "methods_and_checks": [{"for": ["1 × (N³⁻ added on the polarisation's positive face and N³⁻ taken off on its negative one)"], "about": "Single points, in VASP unless another code is named, on r²SCAN+rVV10 structures that the learned potential PET-MAD searched, at 0 K with static nuclei. One-shot HSE06 is HSE06's energy and levels on r²SCAN+rVV10's orbitals, without self-consistency. The crystals' ionisation energies in HSE06, one-shot or self-consistent, against 9 from photoemission on oxides and GaN: 7% off on average (our mark is 10%), and 3 are too large in size; the changes between them are 71% off (mark 50%), and 24 of 27 go the right way. This missed our marks. A search with twice the effort, from another seed, found a lower form, by over 0.02 J/m², in 3 of 34 films with an ending or moved ions that keep their phase. The largest gain was 0.09 J/m², or 8% of their mean surface energy. The records give the forms so found, but a film with no such start may have missed as much. One-shot gaps are wider than self-consistent ones by 10% in TiO2, 32% in CeO2, and within 5% of them in our other compounds that had both."}, {"for": ["3 × (F⁻ added on the polarisation's positive face and H⁺ added on its negative one)", "3 × (OH⁻ added on the polarisation's positive face and H⁺ added on its negative one)"], "about": "Single points, in VASP unless another code is named, on r²SCAN+rVV10 structures that the learned potential PET-MAD searched, at 0 K with static nuclei. One-shot HSE06 is HSE06's energy and levels on r²SCAN+rVV10's orbitals, without self-consistency. The crystals' ionisation energies in HSE06, one-shot or self-consistent, against 9 from photoemission on oxides and GaN: 7% off on average (our mark is 10%), and 3 are too large in size; the changes between them are 71% off (mark 50%), and 24 of 27 go the right way. This missed our marks. A search with twice the effort, from another seed, found a lower form, by over 0.02 J/m², in 3 of 34 films with an ending or moved ions that keep their phase. The largest gain was 0.09 J/m², or 8% of their mean surface energy. The records give the forms so found, but a film with no such start may have missed as much. With hydrogen on the faces, the levels depend on which of several nearly tied arrangements is lowest. In 33 of our first 94 watered films with several forms, those within 0.1 eV of each other differed by over 0.5 eV in the vacuum's step, and by up to 1.9 eV, or 30% of an ionisation energy. One-shot gaps are wider than self-consistent ones by 10% in TiO2, 32% in CeO2, and within 5% of them in our other compounds that had both."}], "members": [{"member": "1 × (N³⁻ added on the polarisation's positive face and N³⁻ taken off on its negative one)", "note": "It has left its phase, as it was cut. DFT relaxed no start in that phase. The gap of the film is closed in r²SCAN+rVV10, so electrons may have moved between its faces or into empty states. Its k-mesh is then too coarse, so its energies and the vacuum's step are unsure, and no band edge is given."}, {"member": "3 × (F⁻ added on the polarisation's positive face and H⁺ added on its negative one)", "note": "Its polar shift is only rough, and can be off by up to 40% of the crystal's. It's taken from its middle cations' bonded anions alone, as the film is too thin or too rearranged for their whole cages.", "r²SCAN+rVV10": 3.32, "one-shot HSE06": 3.91, "HSE06": 3.81}, {"member": "3 × (OH⁻ added on the polarisation's positive face and H⁺ added on its negative one)", "note": "A film that we count as having left this phase is 0.31 J/m² lower in r²SCAN+rVV10. Any faces with which it leaves its phase are passed over, so its faces needn't be those that it has at other thicknesses. Its polar shift is only rough, and can be off by up to 40% of the crystal's. It's taken from its middle cations' bonded anions alone, as the film is too thin or too rearranged for their whole cages.", "r²SCAN+rVV10": 3.35, "one-shot HSE06": 3.96, "HSE06": 3.89}], "agreement": {"margin": 0.05, "all methods": {"on_each_member's_sign": {"agree": 2, "disagree": 0}, "on_each_pair's_order": {"agree": 0, "disagree": 0, "too_close_to_tell": 1}}, "one-shot HSE06 against r²SCAN+rVV10": {"on_each_member's_sign": {"agree": 2, "disagree": 0}, "on_each_pair's_order": {"agree": 0, "disagree": 0, "too_close_to_tell": 1}, "mean_difference": 0.6, "mean_absolute_difference_as_percent_of_the_mean_size": 18.0, "mean_absolute_difference_in_changes_between_members_as_percent_of_their_mean_size": null}, "HSE06 against r²SCAN+rVV10": {"on_each_member's_sign": {"agree": 2, "disagree": 0}, "on_each_pair's_order": {"agree": 0, "disagree": 0, "too_close_to_tell": 1}, "mean_difference": 0.515, "mean_absolute_difference_as_percent_of_the_mean_size": 15.4, "mean_absolute_difference_in_changes_between_members_as_percent_of_their_mean_size": null}}}, {"quantity": "the crystal's ionisation energy through the film's faces, as their mean, in eV", "methods_and_checks": [{"for": ["1 × (N³⁻ added on the polarisation's positive face and N³⁻ taken off on its negative one)"], "about": "Single points, in VASP unless another code is named, on r²SCAN+rVV10 structures that the learned potential PET-MAD searched, at 0 K with static nuclei. One-shot HSE06 is HSE06's energy and levels on r²SCAN+rVV10's orbitals, without self-consistency. The crystals' ionisation energies in HSE06, one-shot or self-consistent, against 9 from photoemission on oxides and GaN: 7% off on average (our mark is 10%), and 3 are too large in size; the changes between them are 71% off (mark 50%), and 24 of 27 go the right way. This missed our marks. A search with twice the effort, from another seed, found a lower form, by over 0.02 J/m², in 3 of 34 films with an ending or moved ions that keep their phase. The largest gain was 0.09 J/m², or 8% of their mean surface energy. The records give the forms so found, but a film with no such start may have missed as much. One-shot gaps are wider than self-consistent ones by 10% in TiO2, 32% in CeO2, and within 5% of them in our other compounds that had both."}, {"for": ["3 × (F⁻ added on the polarisation's positive face and H⁺ added on its negative one)", "3 × (OH⁻ added on the polarisation's positive face and H⁺ added on its negative one)"], "about": "Single points, in VASP unless another code is named, on r²SCAN+rVV10 structures that the learned potential PET-MAD searched, at 0 K with static nuclei. One-shot HSE06 is HSE06's energy and levels on r²SCAN+rVV10's orbitals, without self-consistency. The crystals' ionisation energies in HSE06, one-shot or self-consistent, against 9 from photoemission on oxides and GaN: 7% off on average (our mark is 10%), and 3 are too large in size; the changes between them are 71% off (mark 50%), and 24 of 27 go the right way. This missed our marks. A search with twice the effort, from another seed, found a lower form, by over 0.02 J/m², in 3 of 34 films with an ending or moved ions that keep their phase. The largest gain was 0.09 J/m², or 8% of their mean surface energy. The records give the forms so found, but a film with no such start may have missed as much. With hydrogen on the faces, the levels depend on which of several nearly tied arrangements is lowest. In 33 of our first 94 watered films with several forms, those within 0.1 eV of each other differed by over 0.5 eV in the vacuum's step, and by up to 1.9 eV, or 30% of an ionisation energy. One-shot gaps are wider than self-consistent ones by 10% in TiO2, 32% in CeO2, and within 5% of them in our other compounds that had both."}], "members": [{"member": "1 × (N³⁻ added on the polarisation's positive face and N³⁻ taken off on its negative one)", "note": "It has left its phase, as it was cut. DFT relaxed no start in that phase. The gap of the film is closed in r²SCAN+rVV10, so electrons may have moved between its faces or into empty states. Its k-mesh is then too coarse, so its energies and the vacuum's step are unsure, and no band edge is given."}, {"member": "3 × (F⁻ added on the polarisation's positive face and H⁺ added on its negative one)", "note": "Its polar shift is only rough, and can be off by up to 40% of the crystal's. It's taken from its middle cations' bonded anions alone, as the film is too thin or too rearranged for their whole cages.", "r²SCAN+rVV10": 7.49, "one-shot HSE06": 8.06, "HSE06": 8.07}, {"member": "3 × (OH⁻ added on the polarisation's positive face and H⁺ added on its negative one)", "note": "A film that we count as having left this phase is 0.31 J/m² lower in r²SCAN+rVV10. Any faces with which it leaves its phase are passed over, so its faces needn't be those that it has at other thicknesses. Its polar shift is only rough, and can be off by up to 40% of the crystal's. It's taken from its middle cations' bonded anions alone, as the film is too thin or too rearranged for their whole cages.", "r²SCAN+rVV10": 5.9, "one-shot HSE06": 6.47, "HSE06": 6.43}], "agreement": {"margin": 0.05, "all methods": {"on_each_member's_sign": {"agree": 2, "disagree": 0}, "on_each_pair's_order": {"agree": 1, "disagree": 0}}, "one-shot HSE06 against r²SCAN+rVV10": {"on_each_member's_sign": {"agree": 2, "disagree": 0}, "on_each_pair's_order": {"agree": 1, "disagree": 0}, "mean_difference": 0.57, "mean_absolute_difference_as_percent_of_the_mean_size": 8.5, "mean_absolute_difference_in_changes_between_members_as_percent_of_their_mean_size": 0.0}, "HSE06 against r²SCAN+rVV10": {"on_each_member's_sign": {"agree": 2, "disagree": 0}, "on_each_pair's_order": {"agree": 1, "disagree": 0}, "mean_difference": 0.555, "mean_absolute_difference_as_percent_of_the_mean_size": 8.3, "mean_absolute_difference_in_changes_between_members_as_percent_of_their_mean_size": 3.1}}}, {"quantity": "the mean surface stress, in N/m", "methods_and_checks": ["Single points, in VASP unless another code is named, on r²SCAN+rVV10 structures that the learned potential PET-MAD searched, at 0 K with static nuclei. One-shot HSE06 is HSE06's energy and levels on r²SCAN+rVV10's orbitals, without self-consistency. It hasn't been checked against measurements. A search with twice the effort, from another seed, found a lower form, by over 0.02 J/m², in 3 of 34 films with an ending or moved ions that keep their phase. The largest gain was 0.09 J/m², or 8% of their mean surface energy. The records give the forms so found, but a film with no such start may have missed as much."], "members": [{"member": "1 × (N³⁻ added on the polarisation's positive face and N³⁻ taken off on its negative one)", "note": "It has left its phase, as it was cut. DFT relaxed no start in that phase. The gap of the film is closed in r²SCAN+rVV10, so electrons may have moved between its faces or into empty states. Its k-mesh is then too coarse, so its energies and the vacuum's step are unsure, and no band edge is given."}, {"member": "3 × (F⁻ added on the polarisation's positive face and H⁺ added on its negative one)", "note": "Its polar shift is only rough, and can be off by up to 40% of the crystal's. It's taken from its middle cations' bonded anions alone, as the film is too thin or too rearranged for their whole cages.", "r²SCAN+rVV10": -0.42}, {"member": "3 × (OH⁻ added on the polarisation's positive face and H⁺ added on its negative one)", "note": "A film that we count as having left this phase is 0.31 J/m² lower in r²SCAN+rVV10. Any faces with which it leaves its phase are passed over, so its faces needn't be those that it has at other thicknesses. Its polar shift is only rough, and can be off by up to 40% of the crystal's. It's taken from its middle cations' bonded anions alone, as the film is too thin or too rearranged for their whole cages.", "r²SCAN+rVV10": 0.72}]}, {"quantity": "the vacuum's level beside the polarisation's negative face, over that beside its positive one, in eV", "methods_and_checks": [{"for": ["1 × (N³⁻ added on the polarisation's positive face and N³⁻ taken off on its negative one)"], "about": "Single points, in VASP unless another code is named, on r²SCAN+rVV10 structures that the learned potential PET-MAD searched, at 0 K with static nuclei. One-shot HSE06 is HSE06's energy and levels on r²SCAN+rVV10's orbitals, without self-consistency. It hasn't been checked against measurements. A search with twice the effort, from another seed, found a lower form, by over 0.02 J/m², in 3 of 34 films with an ending or moved ions that keep their phase. The largest gain was 0.09 J/m², or 8% of their mean surface energy. The records give the forms so found, but a film with no such start may have missed as much."}, {"for": ["3 × (F⁻ added on the polarisation's positive face and H⁺ added on its negative one)", "3 × (OH⁻ added on the polarisation's positive face and H⁺ added on its negative one)"], "about": "Single points, in VASP unless another code is named, on r²SCAN+rVV10 structures that the learned potential PET-MAD searched, at 0 K with static nuclei. One-shot HSE06 is HSE06's energy and levels on r²SCAN+rVV10's orbitals, without self-consistency. It hasn't been checked against measurements. A search with twice the effort, from another seed, found a lower form, by over 0.02 J/m², in 3 of 34 films with an ending or moved ions that keep their phase. The largest gain was 0.09 J/m², or 8% of their mean surface energy. The records give the forms so found, but a film with no such start may have missed as much. With hydrogen on the faces, the levels depend on which of several nearly tied arrangements is lowest. In 33 of our first 94 watered films with several forms, those within 0.1 eV of each other differed by over 0.5 eV in the vacuum's step, and by up to 1.9 eV, or 30% of an ionisation energy."}], "members": [{"member": "1 × (N³⁻ added on the polarisation's positive face and N³⁻ taken off on its negative one)", "note": "It has left its phase, as it was cut. DFT relaxed no start in that phase. The gap of the film is closed in r²SCAN+rVV10, so electrons may have moved between its faces or into empty states. Its k-mesh is then too coarse, so its energies and the vacuum's step are unsure, and no band edge is given.", "r²SCAN+rVV10": -0.5, "r²SCAN": -0.5, "PBEsol": -0.41, "LDA": -0.42}, {"member": "3 × (F⁻ added on the polarisation's positive face and H⁺ added on its negative one)", "note": "Its polar shift is only rough, and can be off by up to 40% of the crystal's. It's taken from its middle cations' bonded anions alone, as the film is too thin or too rearranged for their whole cages.", "r²SCAN+rVV10": -6.97, "r²SCAN": -7.0, "PBEsol": -6.72, "LDA": -6.79}, {"member": "3 × (OH⁻ added on the polarisation's positive face and H⁺ added on its negative one)", "note": "A film that we count as having left this phase is 0.31 J/m² lower in r²SCAN+rVV10. Any faces with which it leaves its phase are passed over, so its faces needn't be those that it has at other thicknesses. Its polar shift is only rough, and can be off by up to 40% of the crystal's. It's taken from its middle cations' bonded anions alone, as the film is too thin or too rearranged for their whole cages.", "r²SCAN+rVV10": -2.13, "r²SCAN": -2.14, "PBEsol": -2.09, "LDA": -2.11}], "agreement": {"margin": 0.05, "all methods": {"on_each_member's_sign": {"agree": 3, "disagree": 0}, "on_each_pair's_order": {"agree": 3, "disagree": 0}}, "r²SCAN against r²SCAN+rVV10": {"on_each_member's_sign": {"agree": 3, "disagree": 0}, "on_each_pair's_order": {"agree": 3, "disagree": 0}, "mean_difference": -0.0133, "mean_absolute_difference_as_percent_of_the_mean_size": 0.4, "mean_absolute_difference_in_changes_between_members_as_percent_of_their_mean_size": 0.5}, "PBEsol against r²SCAN+rVV10": {"on_each_member's_sign": {"agree": 3, "disagree": 0}, "on_each_pair's_order": {"agree": 3, "disagree": 0}, "mean_difference": 0.127, "mean_absolute_difference_as_percent_of_the_mean_size": 4.0, "mean_absolute_difference_in_changes_between_members_as_percent_of_their_mean_size": 3.2}, "LDA against r²SCAN+rVV10": {"on_each_member's_sign": {"agree": 3, "disagree": 0}, "on_each_pair's_order": {"agree": 3, "disagree": 0}, "mean_difference": 0.0933, "mean_absolute_difference_as_percent_of_the_mean_size": 2.9, "mean_absolute_difference_in_changes_between_members_as_percent_of_their_mean_size": 2.5}}}, {"quantity": "the polar shift in the film's middle, as a percentage of the crystal's", "methods_and_checks": [{"for": ["1 × (N³⁻ added on the polarisation's positive face and N³⁻ taken off on its negative one)"], "about": "Single points, in VASP unless another code is named, on r²SCAN+rVV10 structures that the learned potential PET-MAD searched, at 0 K with static nuclei. One-shot HSE06 is HSE06's energy and levels on r²SCAN+rVV10's orbitals, without self-consistency. It hasn't been checked against measurements. A search with twice the effort, from another seed, found a lower form, by over 0.02 J/m², in 3 of 34 films with an ending or moved ions that keep their phase. The largest gain was 0.09 J/m², or 8% of their mean surface energy. The records give the forms so found, but a film with no such start may have missed as much."}, {"for": ["3 × (F⁻ added on the polarisation's positive face and H⁺ added on its negative one)", "3 × (OH⁻ added on the polarisation's positive face and H⁺ added on its negative one)"], "about": "Single points, in VASP unless another code is named, on r²SCAN+rVV10 structures that the learned potential PET-MAD searched, at 0 K with static nuclei. One-shot HSE06 is HSE06's energy and levels on r²SCAN+rVV10's orbitals, without self-consistency. It hasn't been checked against measurements. A search with twice the effort, from another seed, found a lower form, by over 0.02 J/m², in 3 of 34 films with an ending or moved ions that keep their phase. The largest gain was 0.09 J/m², or 8% of their mean surface energy. The records give the forms so found, but a film with no such start may have missed as much. With hydrogen on the faces, the levels depend on which of several nearly tied arrangements is lowest. In 33 of our first 94 watered films with several forms, those within 0.1 eV of each other differed by over 0.5 eV in the vacuum's step, and by up to 1.9 eV, or 30% of an ionisation energy."}], "members": [{"member": "1 × (N³⁻ added on the polarisation's positive face and N³⁻ taken off on its negative one)", "note": "It has left its phase, as it was cut. DFT relaxed no start in that phase. The gap of the film is closed in r²SCAN+rVV10, so electrons may have moved between its faces or into empty states. Its k-mesh is then too coarse, so its energies and the vacuum's step are unsure, and no band edge is given."}, {"member": "3 × (F⁻ added on the polarisation's positive face and H⁺ added on its negative one)", "note": "Its polar shift is only rough, and can be off by up to 40% of the crystal's. It's taken from its middle cations' bonded anions alone, as the film is too thin or too rearranged for their whole cages."}, {"member": "3 × (OH⁻ added on the polarisation's positive face and H⁺ added on its negative one)", "note": "A film that we count as having left this phase is 0.31 J/m² lower in r²SCAN+rVV10. Any faces with which it leaves its phase are passed over, so its faces needn't be those that it has at other thicknesses. Its polar shift is only rough, and can be off by up to 40% of the crystal's. It's taken from its middle cations' bonded anions alone, as the film is too thin or too rearranged for their whole cages."}]}]}